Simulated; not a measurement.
{"series": "Mo(CO)6* → Mo(CO)5* + CO* on Mo(110)", "what_changes": "the layer that covers the face", "about": "These values are gathered from the members' own records, and the series may have further members that aren't given here. A pair of members is compared in the methods that have both. The methods disagree on it if two put it in opposite orders, each by more than any stated margin, and it's otherwise too close to tell if one is within that margin. Signs are counted likewise. A percentage is null where the mean size is within the margin. Agreement between methods doesn't show that they're right.", "quantities": [{"quantity": "the top above the free molecule, in eV", "methods_and_checks": ["Plane-wave PAW DFT. rev-vdW-DF2 made the structures and vibrations, from starts that learned potentials proposed, and r²SCAN+rVV10, optB88-vdW and RPBE are single points on those structures. optB88-vdW is close kin to rev-vdW-DF2, so their agreement shows little. RPBE has no dispersion, so it binds large fragments too weakly, to the slab and to each other. A star marks what is adsorbed. Energies are electronic, with no zero-point energy unless they say so. PET-MAD ran with D3 dispersion. A covered cell keeps its whole layer, and no barrier to getting through that is counted. Against 15 barriers of small molecules on Ru, Rh, Ir and NiAl, derived from measurements (three are those of functionals that match molecular beams, one of them RPBE), the mean absolute error was 0.41 eV (46% of the mean size) in rev-vdW-DF2, 0.50 (55%) in r²SCAN+rVV10, 0.35 (39%) in optB88-vdW and 0.16 (18%) in RPBE. On average rev-vdW-DF2 put the 7 from the gas 0.56 eV (77%) too low, the 5 splittings on the surface 0.29 eV (31%) too low and the 3 recombinations 0.28 eV (22%) too high. In rev-vdW-DF2, 29 differences between them of over 0.2 eV (0.87 on average) were 58% off, and 86% had the right sign. So rev-vdW-DF2 missed our pass mark (0.2 eV and 25%, with differences under 50% off and 85% right in sign). RPBE met it. Trends between faces are barely tested. No measured case had a halogen, a precursor or a large ligand, or was on Mo or a silicide. That check is of clean faces. Among spectators only two values were checked, water's binding among O on Ru and CO's barrier to burning among O on Rh (with 0.44 of a layer, against the measured 0.5), and the mean absolute error was 0.18 eV (20% of the mean size) in rev-vdW-DF2, 0.33 (37%) in r²SCAN+rVV10, 0.18 (21%) in optB88-vdW and 0.27 (30%) in RPBE. These are too few for a pass."], "members": [{"member": "none", "rev-vdW-DF2": -4.61, "r²SCAN+rVV10": -5.15, "optB88-vdW": -4.38, "RPBE": -2.14}, {"member": "CO*, 8 in the cell, or 4.6 a nm²", "note": "Its own record lists doubts.", "rev-vdW-DF2": -3.95, "r²SCAN+rVV10": -4.36, "optB88-vdW": -3.87, "RPBE": -1.61}, {"member": "H*, 8 in the cell, or 4.6 a nm²", "rev-vdW-DF2": -4.61, "r²SCAN+rVV10": -5.23, "optB88-vdW": -4.36, "RPBE": -2.12}, {"member": "NH*, 8 in the cell, or 4.6 a nm²", "note": "On the lowest proposed path DFT found no saddle, and its start relaxed straight to the products.", "rev-vdW-DF2": -4.34, "r²SCAN+rVV10": -4.84, "optB88-vdW": -4.12, "RPBE": -1.76}, {"member": "O*, 8 in the cell, or 4.6 a nm²", "rev-vdW-DF2": -3.89, "r²SCAN+rVV10": -4.5, "optB88-vdW": -3.6, "RPBE": -1.26}, {"member": "CO*, 16 in the cell, or 9.1 a nm²", "note": "Its own record lists doubts.", "rev-vdW-DF2": -1.87, "r²SCAN+rVV10": -2.17, "optB88-vdW": -1.82, "RPBE": 1.46}, {"member": "NH*, 16 in the cell, or 9.1 a nm²", "note": "The Mo–C distance is already 2.84 Å in the minimum before this saddle, which is past what counts as a bond. Its own record lists doubts. ", "rev-vdW-DF2": -4.05, "r²SCAN+rVV10": -4.64, "optB88-vdW": -3.81, "RPBE": -1.15}, {"member": "H*, 20 in the cell, or 11.4 a nm²", "rev-vdW-DF2": -3.72, "r²SCAN+rVV10": -4.33, "optB88-vdW": -3.43, "RPBE": -1.05}, {"member": "O*, 20 in the cell, or 11.4 a nm²", "note": "Its own record lists doubts. ", "rev-vdW-DF2": -0.69, "r²SCAN+rVV10": -1.16, "optB88-vdW": -0.49, "RPBE": 2.24}], "agreement": {"margin": 0.05, "all methods but RPBE": {"on_each_member's_sign": {"agree": 9, "disagree": 0}, "on_each_pair's_order": {"agree": 32, "disagree": 2, "too_close_to_tell": 2}}, "all methods": {"on_each_member's_sign": {"agree": 7, "disagree": 2}, "on_each_pair's_order": {"agree": 31, "disagree": 3, "too_close_to_tell": 2}}, "r²SCAN+rVV10 against rev-vdW-DF2": {"on_each_member's_sign": {"agree": 9, "disagree": 0}, "on_each_pair's_order": {"agree": 33, "disagree": 1, "too_close_to_tell": 2}, "mean_difference": -0.517, "mean_absolute_difference_as_percent_of_the_mean_size": 14.7, "mean_absolute_difference_in_changes_between_members_as_percent_of_their_mean_size": 8.9}, "optB88-vdW against rev-vdW-DF2": {"on_each_member's_sign": {"agree": 9, "disagree": 0}, "on_each_pair's_order": {"agree": 34, "disagree": 1, "too_close_to_tell": 1}, "mean_difference": 0.206, "mean_absolute_difference_as_percent_of_the_mean_size": 5.8, "mean_absolute_difference_in_changes_between_members_as_percent_of_their_mean_size": 6.8}, "RPBE against rev-vdW-DF2": {"on_each_member's_sign": {"agree": 7, "disagree": 2}, "on_each_pair's_order": {"agree": 33, "disagree": 2, "too_close_to_tell": 1}, "mean_difference": 2.7, "mean_absolute_difference_as_percent_of_the_mean_size": 76.7, "mean_absolute_difference_in_changes_between_members_as_percent_of_their_mean_size": 24.7}}}]}